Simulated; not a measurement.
{"formula": "AgCuGa2Se4", "space_group": "I-4", "property": "point defect", "of": {"defect": "F on Se's site"}, "method": {"name": "HSE06 supercell at one k-point, with the atoms held where r²SCAN left them after a search in PBEsol, and corrected for its size", "program": "VASP 6.6.1, with our DFT code for the band gap and the permittivities, and pydefect 0.10.1 for the correction"}, "notes": ["Charges from +1 to −1 were calculated, in a supercell of 48 atoms whose images lie 10.7 Å apart. There, at one mean-value k-point, away from Γ, VASP relaxed eleven defect structures with PBEsol, and then, with r²SCAN, the best at each charge that the defect held. A relaxation stops, often at its first step in the second functional, once it is predicted to gain under 4 meV more in the first or 8 meV in the second, and that gain is counted. One that runs out of steps may have up to 50 meV left. The size correction (after Kumagai and Oba) uses a static permittivity of 11.4 to 11.9 by axis.", "Only the nearest neighbours are listed, so longer bonds may be left out.", "The remaining notes are on the crystal's structure and ground state.", "r²SCAN puts Cu's and Ag's filled d levels too high, so such a compound's gap is typically 0.6 to 1.1 eV too narrow, and can close."], "structure": {"cell": {"a": 5.785, "c": 11.144}, "sites": [["Ag", "2a", 0, 0, 0], ["Cu", "2c", 0, 0.5, 0.25], ["Ga", "2b", 0, 0, 0.5], ["Ga", "2d", 0, 0.5, 0.75], ["Se", "8g", 0.2352, 0.2361, 0.3682]], "relaxed_in": "r²SCAN", "starting_structure": "a calculated one from the Materials Project"}, "values": {"host_band_gap_eV": 1.31, "stable_charges": [1, -1], "transition_levels": [{"charges": "+1/-1", "above_valence_band_eV": 1.17, "below_conduction_band_eV": 0.13}]}, "ground_state": {"method": "r²SCAN", "program": "our DFT code", "energy_above_hull_meV_per_atom": 11, "magnetic_order": "none"}, "notes_on_the_results": {"notes": ["VASP then ran HSE06 on three of the defect's structures and on the perfect cell, with the atoms held. Those are the states that were stable in r²SCAN or might become so, and the hybrid hasn't tested any other charge. The valence-band top is the perfect cell's highest level, moved by r²SCAN's step from its k-point to the true top, and the gap of 1.3 eV is HSE06's by our DFT code.", "As the Fermi level rises through the gap, the defect's charge goes from +1 to −1. (+1/−1) lies 1.17 eV above the valence-band top and 0.13 eV below the conduction-band bottom. It takes more than one electron at once (negative U), and there the charge 0 lies 0.12 eV higher by a hydrogen-like estimate.", "Counting from the valence-band top, the study from r²SCAN's energies, in the same gap, has (+1/−1) at 1.06 eV.", "At a charge of +1, it has 2 Ga at 2.00 Å, where Se had 2 Ga at 2.43 Å, 1 Cu at 2.43 Å and 1 Ag at 2.61 Å (of which 1 Ag is now 3.58 Å away and 1 Cu is now 3.87 Å away), and lies 0.9 Å off the site. At a charge of −1, it has 1 Ga at 1.83 Å and 1 Ag at 2.65 Å, where Se had 2 Ga at 2.43 Å, 1 Cu at 2.43 Å and 1 Ag at 2.61 Å (of which 1 Cu is now 2.91 Å away and 1 Ga is now 2.84 Å away), and lies 1.0 Å off the site, and one Ga atom has moved 0.8 Å towards the defect's site."], "on_the_method": {"known_error": "Twenty donors' levels were 0.13 eV from measured ones on average, but the eight deeper than 0.1 eV were 0.3 off and the worst 1.2."}}, "run_times": {"this_property": ["Our DFT code, r²SCAN single point (8 atoms, 4×4×4 k-mesh): 13 s on 4 vCPUs (Intel Xeon).", "Our DFT code, HSE06 single point with band energies (8 atoms, 75 k-points, bands at 1 k-point): 63 s on 16 vCPUs (Intel Xeon).", "Our DFT code, r²SCAN single point with band energies (8 atoms, 5×5×5 k-mesh, bands at 4 k-points): 13 s on 4 vCPUs (Intel Xeon).", "Our DFT code, r²SCAN DFPT Γ-point phonons, permittivity and Born charges with their ground state (8 atoms, 200 k-points, further k-points of its own for the field's response): 2.5 min on 16 vCPUs (AMD EPYC).", "pydefect, finite-size charge corrections, 14 runs: 1 to 3 s each on 4 vCPUs, summing to 29 s.", "Its runs, timed or not, include those on the perfect crystal, and the semilocal search for the defect's structures."]}}